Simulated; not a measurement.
{"formula": "La2MnTiS6", "space_group": "P2_1/c", "property": "lattice thermal conductivity", "of": {"temperature_K": 600}, "method": {"name": "the phonons' Boltzmann equation with three-phonon, four-phonon and isotope scattering but none by spins, and wave-like tunnelling between branches, on forces from r²SCAN", "program": "The DFT code, phono3py 4.13 and FourPhonon 1.3, with our own scripts for the force constants", "known_error": "In our tests near 300 K, some in PBEsol, crystals that were too anharmonic for this method or had imaginary modes came out at 0.3 to 4 times the measured value."}, "notes": ["The crystal is taken as perfectly ordered, and any mixing of its elements on one kind of site, as in a solid solution, would usually lower the conductivity, and greatly if their masses differ widely.", "An element's sites are numbered in the order in which the structure lists them.", "Wavevectors q are in the reciprocal axes of the conventional cell.", "The remaining notes are on the crystal's structure and ground state.", "r²SCAN can choose the wrong magnetic order, or give one to a crystal that really has none."], "caution": "Some of these results are doubtful; see the notes after them.", "values": {"conductivity_W_per_m_K": null}, "structure": {"cell": {"a": 6.456, "b": 7.115, "c": 11.352, "beta": 124.31}, "sites": [["La", "4e", 0.2149, 0.0964, 0.7488], ["Mn", "2a", 0, 0, 0], ["Ti", "2d", 0.5, 0, 0.5], ["S", "4e", 0.1386, 0.1827, 0.4495], ["S", "4e", 0.2716, 0.6971, 0.448], ["S", "4e", 0.3586, 0.0215, 0.2532]], "relaxed_in": "r²SCAN", "starting_structure": "a calculated one from the Alexandria database"}, "ground_state": {"method": "r²SCAN", "program": "dft", "energy_above_hull_meV_per_atom": 0, "magnetic_order": "antiferromagnetic"}, "notes_on_the_results": {"notes": ["The conductivity isn't settled, since at 600 K the calculated widths of its phonons are on average 11.7% of their frequencies, and we trust this perturbation theory only up to 8%. The fitted force constants give no imaginary phonon.", "The solution itself came to 0.88 W/(m K), as a mean over directions. That and the figures below may be far off, and count as no values. In our tests, crystals that were too anharmonic mostly came out at 0.4 to 0.9 times their measured conductivities, but CuI at 4 times. The force constants were fitted to the forces in 36 randomly displaced supercells, with Born charges found by perturbation theory with PBEsol+U, on the crystal as relaxed in that, with a U of 3.9 eV on Mn.", "By direction, the solution came to 0.79 W/(m K) along a, 0.84 along b and 0.89 along c, and its principal values are 0.78, 0.84 and 1.01. The lowest lies 12° from a.", "The forces are those of the antiferromagnetic state that was calculated, at 0 K. Its spins then have less symmetry than the crystal, so the fit averages the force constants over their domains, and misses the harmonic forces by 0.2%. Heat that the spins carry is left out, and so is their scattering of phonons. That scattering would lower the lattice's part, above all where the spins are disordered. In our test at 300 K, MnF₂, MnO and MnTe, and NiO and Fe₂O₃ with a U, came out at 0.7 to 1.4 times their measured conductivities, but Cr₂O₃ at 3.4 times.", "The heat capacity is 1.89 MJ/(m³ K). In displacements as large as classical thermal motion's, the cubic forces are 26% of the harmonic ones. The strongest bonds set that figure, which says little of a loosely held atom. Over all the modes, most of which carry little heat, the phonons' widths are on average 11.7% of their frequencies. Four-phonon collisions make 19% of the scattering of those that carry the heat.", "Half of the heat is carried by phonons below 40 cm⁻¹, and nine tenths below 161, in a spectrum that reaches 361. Half is carried by free paths of over 6.4 nm, in modes that hold 0.53% of the heat capacity. Half is carried by phonons that are faster than 2.4 km/s, and half by those that live longer than 2.5 ps. These medians follow whichever modes still carry the heat, so more scattering can raise them.", "By frequency, in steps of 50 cm⁻¹ from zero, the shares of the heat are 60, 17, 12, 4, 2 and 3%, with 3% above 300. By branch, counted from the lowest at each wavevector, the first 6 carry 20, 24, 21, 3, 1 and 2%, and the other 54 together 30%.", "These are the 8 modes with the largest shares of the heat on this mesh of 315 wavevectors, each with its number of equivalent wavevectors, its frequency, speed and lifetime, and their joint share: branch 3 at q = (1/9, 0, −1/5), ×2, 31 cm⁻¹, 4.6 km/s, 9.5 ps, 4.7%; branch 2 at q = (0, 1/7, 0), ×2, 23 cm⁻¹, 3.3 km/s, 14 ps, 3.9%; branch 3 at q = (1/9, 0, 0), ×2, 35 cm⁻¹, 4.9 km/s, 5.3 ps, 3.1%; branch 2 at q = (0, 0, 1/5), ×2, 24 cm⁻¹, 3.2 km/s, 12 ps, 3.0%; branch 3 at q = (0, 0, 1/5), ×2, 37 cm⁻¹, 4.9 km/s, 5.1 ps, 3.0%; branch 3 at q = (0, 1/7, 0), ×2, 35 cm⁻¹, 5.0 km/s, 4.3 ps, 2.8%; branch 3 at q = (1/9, 1/7, −1/5), ×4, 47 cm⁻¹, 4.7 km/s, 2.5 ps, 2.3%; branch 1 at q = (1/9, 0, −1/5), ×2, 17 cm⁻¹, 2.5 km/s, 15 ps, 2.2%. The modes nearest Γ also stand for the longer waves that the mesh misses, so their shares, and those of the lowest frequencies, depend on the mesh. The four-phonon rates are sampled at random, so the lifetime and share of a mode that is scattered mostly that way can be far off.", "It would be 13% higher without four-phonon scattering, the same with one isotope of each element, and the same by relaxation times. Tunnelling between modes gives 49% of it, or 0.43 W/(m K), which is left out of the shares of the heat above. Our own correction for the longest sound waves, which phono3py's mesh samples poorly, gives 9% of the conductivity. In grains of 100 nm, whose walls scatter every phonon, it is 0.82 W/(m K), or 93% as much. That includes 0.43 W/(m K) of tunnelling, which was calculated again with the walls' scattering added to the modes' widths. Of the heat in those grains, tunnelling aside, half is carried below 47 cm⁻¹ and nine tenths below 178, and the lowest three branches carry 59%. With tunnelling, the conductivity within such a grain is 0.74 W/(m K) along a, 0.79 along b and 0.83 along c. Tunnelling isn't calculated again for the mean values without four-phonon scattering and with one isotope of each element, but is held at 0.43 W/(m K).", "By the fitted force constants, the lowest optical mode at Γ is 49 cm⁻¹, with 48% of its kinetic energy on La, 24% on Ti, 15% on S and 13% on Mn; and the lowest mode of the waves that double the cell, at q = (1/2, 0, 0), is 30 cm⁻¹, moving the atoms mostly along a, with 69% of its kinetic energy on La and 22% on S (14% on S3). Under 40 cm⁻¹ the fit can be off by tens of cm⁻¹, and can hide a weak instability. A mode can be low because its atoms are heavy, so these shares needn't show which atom is held most loosely.", "At 600 K its phonons are strongly damped. Heat then also shifts their frequencies, which is left out, and can change the value by a third or more.", "A separate calculation of its harmonic spectrum, by frozen waves, found no imaginary mode at its own wavevectors.", "The remaining notes are on the crystal's structure and ground state.", "Without a U, the gap in r²SCAN of a compound with moments on an open d shell can be several times too narrow."]}, "run_times": {"this_property": ["Drawing of randomly displaced supercells: 3 s on 4 vCPUs (AMD EPYC).", "r²SCAN single point, 40 runs (spin-polarised): from 53 s (120 atoms, 4 k-points) to 6.1 min (200 atoms, 2×2×2 k-mesh) on 16 vCPUs (AMD EPYC), summing to 73 min.", "PBEsol+U single point, 3 runs (40 atoms, spin-polarised): from 16 s (12 k-points) to 46 s (64 k-points) on 16 vCPUs (AMD EPYC), summing to 1.8 min.", "PBEsol+U relaxation (40 atoms, 24 k-points, spin-polarised, 5 steps): 39 s on 16 vCPUs (AMD EPYC).", "PBEsol+U single point with band energies, 2 runs (40 atoms, 48 k-points, spin-polarised): 81 s (bands at 45 k-points) and 3.0 min (bands at 105 k-points) on 16 vCPUs (AMD EPYC).", "PBEsol+U DFPT permittivity and Born charges with their ground state (40 atoms, 30 k-points, further k-points of its own for the field's response, spin-polarised): 17 min on 16 vCPUs (AMD EPYC).", "phono3py and FourPhonon, phonon Boltzmann transport with three-phonon scattering and randomly sampled four-phonon processes, after a fit of force constants to given forces (20 atoms, 315 three-phonon q-points): 5.3 min on 16 vCPUs (Intel Xeon).", "Together these used 27 vCPU-hours."]}}